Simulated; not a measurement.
{"formula": "BaTeO3", "space_group": "P2_1/m", "property": "quasiparticle band gap", "method": {"name": "G₀W₀ from r²SCAN, without phonons or spin–orbit coupling, but for the values that name the coupling", "program": "dft", "known_error": "In our tests on 25 oxides such as SnO₂, CaO and LaAlO₃, G₀W₀ from r²SCAN missed 12 measured band gaps by 0.4 eV on average, either way, and lay 0.3 above 13 edges of absorption."}, "notes": ["For the gap with spin–orbit coupling, each band edge is moved as the coupling moves it in r²SCAN.", "Excitons absorb light below this gap: by some tens of meV in a covalent semiconductor, by up to several tenths of an eV in an oxide, and by 1 to 4 eV where molecular ions or separate groups, such as NO₂⁻ or VO₄³⁻, hold them.", "The DFT code gives the quasiparticle levels, and our own scripts extrapolate them in plane waves and k-points and interpolate them onto a denser mesh of k-points.", "Coordinates of k are in the reciprocal axes of the conventional cell."], "structure": {"cell": {"a": 4.638, "b": 5.937, "c": 7.102, "beta": 106.33}, "sites": [["Ba", "2e", 0.1608, 0.25, 0.3107], ["Te", "2e", 0.4292, 0.25, 0.8505], ["O", "2e", 0.8453, 0.25, 0.8872], ["O", "4f", 0.3223, 0.0123, 0.672]], "relaxed_in": "r²SCAN", "starting_structure": "a measured one from the Crystallography Open Database"}, "values": {"band_gap_eV": 4.87, "gap_type": "indirect, but nearly direct", "valence_top_at": "zone-boundary point k = (0.5, 0.5, −0.5)", "conduction_bottom_at": "zone-boundary point k = (0.5, 0, 0)", "least_direct_gap_eV": 4.91, "least_direct_gap_at": "zone-boundary point k = (0.5, 0, −0.5)", "numerical_error_eV": 0.07, "quasiparticle_weight_at_valence_top": 0.78, "quasiparticle_weight_at_conduction_bottom": 0.81, "gap_between_the_same_states_in_r²SCAN_eV": 3.17, "gap_between_the_same_states_with_bare_exchange_eV": 10.4, "band_gap_with_spin_orbit_eV": 4.87, "least_direct_gap_with_spin_orbit_eV": 4.9}, "measured": ["Measured: band gap 3.7 eV (powder, diffuse reflectance).", "Measured: optical gap 3.8 eV (from a Tauc plot for direct transitions, at an unstated temperature, by diffuse reflectance, on a powder).", "Measured: smallest direct gap 3.8 eV (powder, diffuse reflectance)."], "ground_state": {"method": "r²SCAN", "program": "dft", "energy_above_hull_meV_per_atom": 0, "band_gap_eV": 3.15, "band_gap_with_spin_orbit_eV": 3.15, "magnetic_order": "none"}, "notes_on_the_results": {"notes": ["Other k-points, in another valley or along a flat band, lie so near an edge in energy that whether the gap is direct is too close to tell. Taken at face value, the valence band is about as high at a point near k = (0.5, 0.27, −0.44) as at the zone-boundary point k = (0.5, 0.5, −0.5), and the conduction band is about as high at a point near k = (0.44, 0, −0.25) as at the zone-boundary point k = (0.5, 0, 0).", "On 32 k-points, with the screening and the empty bands cut off at 100 eV, G₀W₀'s gap is an unconverged 4.61 eV. Extrapolating the mesh, from 16 and 32 points, changes that by 0.00 eV. Extrapolating the basis, by runs with harder PAW files and cutoffs of up to 260 eV on a coarser mesh, and by a remainder that is fitted to higher cutoffs in small cells, changes it by +0.26 eV. The numerical error is about ±0.07 eV, mostly from the basis.", "Spin–orbit coupling changes r²SCAN's gap by under 0.02 eV."]}, "run_times": {"this_property": ["G₀W₀@r²SCAN quasiparticle energies with their ground state, 4 runs (10 atoms): from 16 s (4 k-points, 470 bands, 100 eV screening cutoff) to 53 s (4 k-points, 947 bands, 165 eV screening cutoff) on 4 vCPUs (AMD EPYC), summing to 2.2 min.", "G₀W₀@r²SCAN quasiparticle energies with their ground state, 2 runs (10 atoms): 19 s (32 k-points, 470 bands, 100 eV screening cutoff) and 38 s (4 k-points, 1,831 bands, 260 eV screening cutoff) on 16 vCPUs (AMD EPYC).", "r²SCAN single point with band energies, 2 runs (10 atoms, 48 k-points): 7 s (bands at 10 k-points) and 7 s (bands at 3 k-points) on 4 vCPUs (AMD EPYC).", "r²SCAN+SOC single point with band energies (10 atoms, 48 k-points, with a search for the band edges over many further k-points): 15 s on 16 vCPUs (AMD EPYC).", "Together these used 29 vCPU-minutes."]}}